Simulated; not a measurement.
{"formula": "C4H10BClN2O", "space_group": "P-1", "property": "refractive index and optical absorption", "method": {"name": "r²SCAN+rVV10 by independent particles, moved to HSE06's gap, without excitons, local fields, phonons or spin–orbit coupling", "program": "dft", "known_error": "In our tests on three crystals of molecules or rare-gas atoms the refractive index was 6 to 9% too high, partly because their relaxed cells are denser than the measured ones."}, "notes": ["Local fields, which are strong in a molecule or a molecular ion, would lower the index most along its bonds, and can halve the birefringence, though they hardly changed a carbonate's.", "The onsets rest on HSE06's gap, which is too narrow in such crystals, and leave out excitons, which lower a real edge and so take back much of that error, or reverse it. In our two tests, that gap lay 0.3 and 0.4 eV above the measured edge of absorption.", "Coordinates of k are in the reciprocal axes of the conventional cell.", "The remaining notes are on the crystal's structure and ground state.", "In a crystal of molecules, the gap in r²SCAN+rVV10 was typically 35 to 45% narrower than by G₀W₀ in our tests."], "values": {"refractive_index_at_long_wavelengths": 1.6, "electronic_permittivity": 2.55, "refractive_index_at_589_nm": 1.61, "refractive_index_at_589_nm_by_polarisation": {"at 22° from b": 1.55, "at 22° from c": 1.57, "at 20° from a": 1.71}, "birefringence_at_long_wavelengths": 0.151, "birefringence_at_589_nm": 0.16, "abbe_number": 60, "onset_of_direct_absorption_at_1_per_μm_eV": 7.21, "onset_above_band_gap_eV": 0.35, "onset_of_direct_absorption_at_10_per_μm_eV": 7.66, "direct_absorption_at_589_nm_per_μm": 0, "efficiency_of_an_ideal_solar_cell_0.5_μm_thick_by_direct_absorption_percent": 0.0}, "structure": {"cell": {"a": 6.241, "b": 6.373, "c": 9.268, "alpha": 84.87, "beta": 86.96, "gamma": 78.56}, "sites": [["C", "2i", 0.1377, 0.2879, 0.1737], ["C", "2i", 0.2747, 0.8039, 0.5063], ["C", "2i", 0.3015, 0.2687, 0.7463], ["C", "2i", 0.313, 0.0924, 0.1542], ["H", "2i", 0.1078, 0.324, 0.2861], ["H", "2i", 0.143, 0.7197, 0.4895], ["H", "2i", 0.133, 0.8644, 0.2417], ["H", "2i", 0.1815, 0.4256, 0.1097], ["H", "2i", 0.2406, 0.8877, 0.6047], ["H", "2i", 0.3173, 0.0454, 0.0439], ["H", "2i", 0.4312, 0.692, 0.5137], ["H", "2i", 0.4231, 0.5402, 0.293], ["H", "2i", 0.4571, 0.6716, 0.0928], ["H", "2i", 0.4711, 0.1291, 0.1769], ["B", "2i", 0.4659, 0.6933, 0.2204], ["O", "2i", 0.2832, 0.9731, 0.3952], ["N", "2i", 0.1276, 0.2442, 0.725], ["N", "2i", 0.2867, 0.9011, 0.2514], ["Cl", "2i", 0.1187, 0.7448, 0.8931]], "relaxed_in": "r²SCAN+rVV10", "starting_structure": "a measured one from the Crystallography Open Database"}, "ground_state": {"method": "r²SCAN+rVV10", "program": "dft", "energy_above_hull_meV_per_atom": 453, "magnetic_order": "none"}, "notes_on_the_results": {"notes": ["Every transition is moved up by 1.37 eV, which makes the least direct gap 6.97 eV, as in HSE06. The band gap in HSE06 is 6.86 eV, and without phonons nothing is absorbed between the two.", "The transition across r²SCAN+rVV10's least direct gap, at the zone-boundary point k = (0, 0.5, 0), is weak: its Kane energy 2|p|²/m is 0.07 eV, as a mean over polarisations. The first transition at that point whose mean Kane energy is 1 eV or more lies 0.68 eV higher.", "Some polarisation reaches 1 per μm at 7.11 eV, and at 7.56 eV all of them do, a spread of 0.45 eV. The first polarisation lies at 32° from a and the last at 33° from c, 73° apart.", "Up to 14 eV, the mean ε₂, smoothed by 0.1 eV, has peaks of 2.7 at 8.8 eV, 3.3 at 10.8 eV and 3.3 at 13.5 eV.", "The remaining notes are on the crystal's structure and ground state.", "Its volume ends 6% smaller than in the measured structure from which it began. The calculation leaves out thermal and zero-point expansion."]}, "run_times": {"this_property": ["HSE06 single point with band energies (38 atoms, 18 k-points, bands at 7 k-points): 14 s on 16 vCPUs (AMD EPYC).", "r²SCAN+rVV10 single point with independent-particle optics (38 atoms, 60 k-points, 147 bands, k·p interpolation between the k-points): 35 s on 16 vCPUs (Intel Xeon).", "r²SCAN+rVV10 single point with independent-particle optics (38 atoms, 60 k-points, 1 k-point for the optics, 66 empty bands): 28 s on 16 vCPUs (Intel Xeon).", "Together these used 21 vCPU-minutes."]}}